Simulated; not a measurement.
{"material": "amorphous SiO₂/largely crystalline HfO₂ with an oxide layer of 50% Cs and 50% Te", "family": "dipole layers between amorphous silica and largely crystalline hafnia", "design": {"dopant": "Te", "codopant": "Cs", "share": 50}, "added_cations_1e14_per_cm2": {"Cs": 3.63, "Te": 3.63}, "method": "Learned potentials made this structure. NEP89 quenched the two films, and PET-MAD relaxed them, and then, with every mass set to 25 u, melted the middle of the stack at 5000 K, held it at 3200 K for 4.5 ps, cooled it to 1400 K in 9 ps and then to 100 K, and relaxed it. r²SCAN at 500 eV (PAW, Γ point, dipole correction) then relaxed it for up to 12 steps, towards 0.12 eV/Å. Atoms tagged 0 stayed where the potentials put them, and those tagged 2 moved as one body. The undoped stacks' and crystalline oxides' values were calculated beforehand in the DFT code, with the same PAW files. A threshold shift is the vacuum step of a blank, which is the same stack with a layer of HfO₂, less this stack's.", "check_against_measurements": "This method missed its check: for six elements, differences between mean shifts were 0.32 V off, where 0.25 was allowed and predicting no change gives 0.44. That supports a large change's direction, and not its size. The other quantities are unchecked. No measured shift was compared for Cs. No measured shift was compared for Te.", "limits": "There is no silicon channel, gate metal or fixed charge, and the layer was put at the interface by hand. The potentials have no explicit long-range electrostatics. PET-MAD's energies favour large dipoles more than r²SCAN's do, so it probably exaggerates differences between layers. The slab's free faces can set its gap. The melt's height is fixed by an assumed volume for each oxide, which the added thickness mostly repeats.", "note": "This is one small glass. Its step scatters from glass to glass by 0.6 to 1.2 V, depending on the layer, so only the mean of many is a prediction. A state's shares are as the DFT code divides it among the atoms, and another division would give other shares.", "zero_of_the_shifts": "The blank only adds HfO₂ to HfO₂, which should shift nothing, yet its vacuum step lies 0.26 ± 0.05 V from that of the stack with no layer, for an unknown cause. So the zero of these shifts is unsure by about that much, and those from the blank were mostly more negative than the measured ones.", "threshold_shift_of_all_cells_V": {"mean": -1.445, "standard_error": 0.093, "cells": 127, "mean_from_the_stack_with_no_layer": -1.183}, "r2SCAN": {"vacuum_step_hafnia_less_silica_eV": 0.743, "slab_gap_eV": 2.804, "highest_filled_state_shares": {"O": 0.78, "Si": 0.0, "Hf": 0.02, "Te": 0.19, "Cs": 0.01}, "lowest_empty_state_shares": {"O": 0.46, "Si": 0.05, "Hf": 0.0, "Te": 0.48, "Cs": 0.02}, "threshold_shift_V": -2.292, "largest_force_left_eV_per_angstrom": 0.109, "dopants": {"Cs": {"effective_coordination_number": 5.78, "oxygen_bond_angstrom": 3.083, "share_of_its_oxygens_on_Si": 0.36, "share_of_its_oxygens_on_Hf": 0.45}, "Te": {"effective_coordination_number": 2.9, "oxygen_bond_angstrom": 1.888, "share_of_its_oxygens_on_Si": 0.25, "share_of_its_oxygens_on_Hf": 0.42}}, "Si_O_Si_bridges": 46, "oxygens_on_one_Si": 4, "O_O_bonds": 0}, "structure_from_the_learned_potentials": {"cell_angstrom": [10.5, 10.5, 30.0], "elements": "O O Si O O O O O O O Si O O O Si Si O O Si Si O O Si Si O O Si O Si Si O Si Si Si Si Si O Si Si O Si O Si O O O O O Si O O O O O O Si O O O O O O O Si O O Si O O O O O Hf O O Hf O O O O O Hf Hf Hf O Hf O O O O Hf O O O Hf O O Hf Hf O O O O O O O Hf O O O Hf Hf Hf O O O O O O O O Hf O O O Hf Hf Hf O Hf O Hf O O Hf O O O O Hf Hf Hf O O O O Te O Te Cs O Cs O O O Cs Te Cs O O O Te", "tags": "010111010010110100001001011111000111000000000101000011110111110111111000211212212211112222212211112211211212211121122121221121121222211211221221111111111111111111", "positions_angstrom": [[8.918, 8.432, 8.216], [3.128, 9.776, 12.246], [9.775, 1.052, 6.982], [7.496, 10.052, 9.971], [9.74, 8.995, 10.536], [5.307, 0.645, 10.954], [4.837, 8.443, 7.814], [9.618, 6.808, 11.717], [6.283, 1.078, 8.43], [0.777, 1.049, 6.395], [6.753, 8.015, 12.834], [5.702, 6.305, 5.385], [0.414, 0.775, 11.146], [5.04, 6.715, 9.852], [7.134, 6.383, 6.258], [1.962, 9.483, 13.407], [3.78, 4.45, 5.13], [2.109, 9.531, 5.27], [1.842, 8.138, 6.111], [5.511, 2.351, 7.784], [8.235, 8.741, 12.659], [2.535, 3.349, 7.084], [4.111, 5.93, 5.781], [7.931, 3.809, 10.226], [6.579, 3.515, 7.561], [0.559, 8.75, 12.82], [0.444, 1.554, 9.719], [0.759, 4.957, 11.955], [9.723, 8.381, 12.02], [8.402, 8.755, 9.675], [4.159, 5.885, 7.405], [8.142, 3.76, 7.283], [2.794, 3.078, 8.653], [0.806, 1.541, 12.552], [1.314, 3.803, 10.989], [9.711, 5.346, 12.299], [8.94, 2.442, 6.683], [2.239, 0.499, 5.968], [9.228, 8.556, 6.625], [8.087, 7.658, 5.856], [5.133, 6.892, 8.248], [8.111, 5.044, 6.258], [3.501, 2.99, 5.82], [4.367, 2.756, 8.853], [4.866, 2.257, 6.31], [0.091, 3.086, 10.177], [2.849, 6.98, 5.462], [6.628, 4.783, 10.242], [3.508, 9.333, 8.143], [3.264, 0.193, 7.249], [6.653, 6.576, 7.8], [2.259, 8.384, 7.68], [7.545, 7.451, 10.101], [1.892, 2.684, 12.053], [1.349, 0.51, 13.638], [4.412, 9.771, 11.261], [0.204, 7.961, 6.168], [2.398, 4.186, 9.821], [7.415, 2.27, 10.427], [6.518, 6.505, 12.179], [5.55, 8.855, 12.074], [2.409, 8.738, 14.708], [8.663, 4.085, 8.794], [6.632, 0.892, 10.009], [3.713, 9.519, 9.769], [8.721, 4.319, 11.548], [6.466, 6.355, 10.568], [1.936, 1.74, 9.089], [10.038, 2.349, 13.228], [9.102, 10.183, 6.373], [2.8, 1.732, 5.037], [9.939, 0.973, 8.602], [10.34, 8.079, 24.536], [5.121, 10.46, 21.281], [8.616, 2.711, 21.194], [6.84, 2.832, 24.539], [10.274, 7.705, 19.22], [1.593, 4.125, 24.91], [3.34, 1.356, 23.149], [8.587, 7.961, 21.101], [10.339, 9.331, 22.953], [3.34, 2.83, 24.536], [5.118, 1.292, 19.587], [10.354, 9.112, 20.792], [7.19, 1.544, 13.326], [8.59, 6.525, 19.676], [8.59, 1.686, 24.963], [3.34, 6.607, 23.151], [6.841, 6.606, 23.15], [8.589, 9.375, 24.911], [8.591, 5.494, 23.438], [8.607, 10.478, 21.309], [10.341, 6.609, 23.147], [1.589, 1.684, 24.961], [1.602, 1.293, 19.477], [6.904, 10.456, 19.325], [4.789, 6.678, 17.391], [10.353, 3.83, 20.815], [3.34, 8.081, 24.538], [5.09, 1.684, 24.962], [10.248, 2.461, 19.229], [1.601, 7.944, 21.007], [10.34, 1.358, 23.15], [1.789, 6.562, 17.321], [4.929, 1.261, 17.507], [5.091, 6.934, 24.963], [5.214, 6.42, 19.498], [6.839, 9.33, 22.954], [10.339, 4.081, 22.956], [8.169, 3.475, 15.259], [6.82, 9.081, 20.786], [8.602, 1.287, 19.759], [6.842, 8.079, 24.537], [1.552, 10.484, 21.254], [1.902, 1.388, 17.388], [5.086, 4.125, 24.911], [8.587, 4.126, 24.913], [10.319, 5.218, 19.303], [6.84, 1.357, 23.151], [5.106, 2.733, 21.071], [8.593, 6.934, 24.963], [5.09, 0.244, 23.438], [6.934, 7.698, 19.197], [3.339, 5.375, 19.433], [3.34, 4.08, 22.953], [3.352, 3.887, 20.821], [6.845, 3.832, 20.834], [1.589, 0.245, 23.435], [5.148, 5.244, 21.266], [5.09, 5.495, 23.438], [5.09, 9.374, 24.911], [8.589, 0.246, 23.438], [6.84, 4.079, 22.955], [5.023, 7.953, 20.838], [3.311, 9.172, 20.825], [1.588, 9.375, 24.909], [1.584, 2.727, 20.983], [8.594, 5.256, 21.28], [3.34, 9.329, 22.953], [10.34, 2.83, 24.539], [1.506, 6.478, 19.588], [1.589, 5.495, 23.438], [1.589, 6.934, 24.963], [3.121, 7.937, 19.031], [3.382, 2.547, 19.288], [9.323, 5.485, 13.885], [3.515, 2.301, 16.745], [10.303, 10.468, 19.279], [8.57, 1.818, 14.452], [4.839, 3.162, 12.717], [3.698, 1.758, 15.01], [6.381, 9.472, 16.546], [6.931, 2.432, 19.315], [6.786, 7.593, 14.403], [1.536, 5.237, 21.276], [10.409, 9.011, 16.428], [3.244, 7.724, 17.094], [0.305, 4.093, 16.591], [8.436, 6.256, 16.411], [6.873, 5.209, 19.317], [3.346, 0.047, 19.413], [7.632, 5.627, 14.918]]}, "structure_after_r2SCAN": {"cell_angstrom": [10.5, 10.5, 30.0], "elements": "O O Si O O O O O O O Si O O O Si Si O O Si Si O O Si Si O O Si O Si Si O Si Si Si Si Si O Si Si O Si O Si O O O O O Si O O O O O O Si O O O O O O O Si O O Si O O O O O Hf O O Hf O O O O O Hf Hf Hf O Hf O O O O Hf O O O Hf O O Hf Hf O O O O O O O Hf O O O Hf Hf Hf O O O O O O O O Hf O O O Hf Hf Hf O Hf O Hf O O Hf O O O O Hf Hf Hf O O O O Te O Te Cs O Cs O O O Cs Te Cs O O O Te", "tags": "010111010010110100001001011111000111000000000101000011110111110111111000211212212211112222212211112211211212211121122121221121121222211211221221111111111111111111", "positions_angstrom": [[8.918, 8.432, 8.216], [3.18, 9.758, 12.192], [9.775, 1.052, 6.982], [7.513, 10.072, 9.959], [9.761, 9.043, 10.498], [5.34, 0.666, 10.952], [4.837, 8.443, 7.814], [9.789, 6.785, 11.481], [6.283, 1.078, 8.43], [0.777, 1.049, 6.395], [6.806, 8.009, 12.807], [5.702, 6.305, 5.385], [0.469, 0.759, 11.14], [5.043, 6.715, 9.849], [7.134, 6.383, 6.258], [2.034, 9.434, 13.343], [3.78, 4.45, 5.13], [2.109, 9.531, 5.27], [1.842, 8.138, 6.111], [5.511, 2.351, 7.784], [8.325, 8.628, 12.604], [2.535, 3.349, 7.084], [4.111, 5.93, 5.781], [7.949, 3.824, 10.237], [6.579, 3.515, 7.561], [0.64, 8.709, 12.744], [0.458, 1.547, 9.722], [0.784, 4.886, 12.032], [9.814, 8.332, 11.938], [8.409, 8.77, 9.675], [4.159, 5.885, 7.405], [8.142, 3.76, 7.283], [2.794, 3.078, 8.653], [0.9, 1.517, 12.542], [1.345, 3.78, 11.012], [9.742, 5.396, 12.254], [8.94, 2.442, 6.683], [2.239, 0.499, 5.968], [9.228, 8.556, 6.625], [8.087, 7.658, 5.856], [5.133, 6.892, 8.248], [8.111, 5.044, 6.258], [3.501, 2.99, 5.82], [4.367, 2.756, 8.853], [4.866, 2.257, 6.31], [0.109, 3.073, 10.2], [2.849, 6.98, 5.462], [6.646, 4.797, 10.224], [3.508, 9.333, 8.143], [3.264, 0.193, 7.249], [6.653, 6.576, 7.8], [2.259, 8.384, 7.68], [7.539, 7.474, 10.094], [1.992, 2.639, 12.005], [1.425, 0.458, 13.612], [4.47, 9.779, 11.239], [0.204, 7.961, 6.168], [2.391, 4.188, 9.81], [7.437, 2.283, 10.437], [6.531, 6.5, 12.174], [5.625, 8.871, 12.031], [2.523, 8.671, 14.61], [8.663, 4.085, 8.794], [6.654, 0.911, 10.006], [3.754, 9.542, 9.749], [8.741, 4.342, 11.547], [6.473, 6.364, 10.565], [1.935, 1.738, 9.061], [10.182, 2.373, 13.222], [9.102, 10.183, 6.373], [2.8, 1.732, 5.037], [9.939, 0.973, 8.602], [10.738, 8.58, 24.35], [5.53, 10.963, 21.084], [9.005, 3.208, 21.009], [7.237, 3.332, 24.352], [10.667, 8.208, 19.047], [1.99, 4.626, 24.724], [3.737, 1.857, 22.962], [8.976, 8.453, 20.915], [10.736, 9.832, 22.766], [3.737, 3.331, 24.35], [5.508, 1.787, 19.406], [10.74, 9.604, 20.623], [7.376, 1.657, 13.571], [8.979, 7.021, 19.493], [8.988, 2.187, 24.776], [3.737, 7.108, 22.964], [7.238, 7.107, 22.964], [8.986, 9.876, 24.724], [8.988, 5.995, 23.251], [8.992, 10.971, 21.118], [10.738, 7.11, 22.96], [1.986, 2.185, 24.774], [1.985, 1.779, 19.35], [7.303, 10.955, 19.126], [5.177, 7.129, 17.187], [10.744, 4.336, 20.635], [3.738, 8.581, 24.351], [5.487, 2.185, 24.776], [10.649, 2.966, 19.051], [2.008, 8.447, 20.811], [10.737, 1.858, 22.963], [2.181, 7.063, 17.178], [5.302, 1.655, 17.311], [5.488, 7.435, 24.776], [5.6, 6.919, 19.332], [7.236, 9.831, 22.767], [10.736, 4.582, 22.77], [8.535, 3.681, 15.288], [7.219, 9.586, 20.605], [8.991, 1.797, 19.584], [7.239, 8.58, 24.351], [1.94, 10.981, 21.072], [2.23, 1.748, 17.235], [5.483, 4.626, 24.724], [8.984, 4.627, 24.726], [10.72, 5.721, 19.114], [7.238, 1.858, 22.964], [5.487, 3.227, 20.87], [8.99, 7.435, 24.776], [5.487, 0.745, 23.251], [7.319, 8.204, 19.009], [3.734, 5.877, 19.258], [3.737, 4.581, 22.766], [3.742, 4.378, 20.629], [7.234, 4.332, 20.648], [1.986, 0.745, 23.249], [5.545, 5.739, 21.073], [5.487, 5.995, 23.252], [5.487, 9.875, 24.724], [8.986, 0.746, 23.251], [7.237, 4.58, 22.768], [5.421, 8.449, 20.667], [3.717, 9.664, 20.654], [1.985, 9.876, 24.722], [1.981, 3.224, 20.817], [8.991, 5.747, 21.083], [3.738, 9.83, 22.767], [10.738, 3.331, 24.352], [1.902, 6.975, 19.416], [1.986, 5.996, 23.252], [1.986, 7.435, 24.776], [3.569, 8.428, 18.837], [3.758, 3.049, 19.058], [9.277, 5.758, 13.77], [3.826, 2.546, 16.51], [10.69, 10.968, 19.115], [8.817, 1.982, 14.598], [5.012, 3.185, 12.733], [3.911, 1.726, 14.884], [6.821, 9.826, 16.435], [7.318, 2.938, 19.123], [6.808, 7.653, 14.389], [1.928, 5.733, 21.084], [10.798, 9.561, 16.454], [3.645, 8.19, 16.92], [0.708, 4.621, 16.41], [8.722, 6.618, 16.333], [7.259, 5.712, 19.131], [3.738, 0.545, 19.254], [7.752, 5.854, 15.03]]}, "run_times": ["melt and quench of 2 cells with the learned potential PET-MAD, 64 runs (162 atoms): 2,031 to 5,428 s each on 4 vCPUs (AMD EPYC, Intel Xeon).", "r²SCAN relaxation, 127 runs (162 atoms): 138 to 1,164 s each on 16 vCPUs (AMD EPYC, Intel Xeon).", "HSE06 single point, 4 runs (162 atoms): 661 to 1,314 s each on 16 vCPUs (AMD EPYC, Intel Xeon)."]}